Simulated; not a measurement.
{"property": "energy of a planar fault", "host": "ZnSe", "host_structure": "zinc-blende", "fault": "extrinsic stacking fault on (1 1 1)", "series": ["The extrinsic stacking fault on (1 1 1) in zinc-blende crystals", "Planar faults in zinc-blende ZnSe"], "definition": "The energy is the excess over the perfect crystal, for each unit of the fault's area.", "method": "r²SCAN, with plane waves and PAW, in a periodic cell of 32 atoms with no vacuum, and one fault in its 52 Å. The stacking defines the structure, so none was searched for. The atoms and the cell relaxed along the normal, keeping the threefold symmetry. The plane waves faded out smoothly about a cutoff of 450 eV, with Gaussian smearing of 0.01 eV, and energies are taken to zero width. It was relaxed on 7×7×1 k-points, and its energy is on 12×12×1. The DFT code's search for lower electronic states ran on each final structure, and included magnetic ones. HSE06, PBEsol and LDA repeated it as single points on r²SCAN's structures, at 300, 300 and 300 eV. The structures were scaled by 0.994 for PBEsol and 0.983 for LDA, which brings the pure host to that functional's own volume. HSE06 took the coarser mesh, and its energies add r²SCAN's change from that to the finer one. TASK gave band edges alone. There is no spin–orbit coupling, and no vibration or temperature. Neighbours are listed out to 2.99 Å, or to 1.22 times the nearest one's distance if that is more.", "known_errors": "Against measured intrinsic, I2 and single Shockley faults in 20 semiconductors, the median error was 10% (6 mJ/m²) in r²SCAN, 11% in HSE06, 18% in PBEsol and 29% in LDA. r²SCAN missed by a factor of 1.7 to 4.6 in ZnO, where it was low, and in GaN, InN, BeO, ZnS and ZnSe, where it was high. Other stackings' energies weren't checked. Cells half as long again moved 14 faults' energies by 1.2 mJ/m² (0.5%) on average, and at most by 9 (2.5%).", "fault_energy_mJ_per_m2": {"r2SCAN": 18.6, "HSE06": 12.8, "PBEsol": 19.0, "LDA": 22.2}, "agreement": "The methods agree on the sign. They span 9.4, or 52% of their mean size.", "band_edges": {"about": "These are one-electron levels of the repeated cell, with no exciton. Each shift is from the perfect crystal's edge, aligned by the atoms' potentials midway between faults, and a narrowing over the gap means that the bands overlap. r²SCAN looked for the edges at the crystal's valleys and along lines of the plane's zone, and the other functionals took its best k-points, which are in the cell's first two reciprocal vectors. A share is a level's within 6 Å of a fault's middle, where 25% of the atoms lie. A level that the fault binds weakly or repels depends on the faults' spacing, and on the field that their steps of potential leave between them. A shift away from the gap comes from the repetition, and a lone fault has none. Against 12 measured falls of an exciton's energy at stacking faults, HSE06's narrowing had a median error of 23% (0.03 eV). It was within 15% for six of seven faults in 4H-SiC and 78% too large for the (4,1) fault, and 31 to 52% too small in GaN, ZnO and GaAs. Other boundaries' levels weren't checked. Cells half as long again moved five narrowings by 0.02 eV (14%) on average, and more than doubled 3C-SiC's, which is polar.", "HSE06": {"perfect_gap_eV": 2.42, "narrowing_eV": -0.003, "last_filled_level": {"shift_eV": 0.005, "share_near_a_fault": 0.37, "k_in_the_plane": [0.0, 0.0]}, "first_empty_level": {"shift_eV": 0.008, "share_near_a_fault": 0.22, "k_in_the_plane": [0.0, 0.0]}}, "r2SCAN": {"perfect_gap_eV": 1.875, "narrowing_eV": -0.004, "last_filled_level": {"shift_eV": 0.005, "share_near_a_fault": 0.35, "k_in_the_plane": [0.0, 0.0]}, "first_empty_level": {"shift_eV": 0.009, "share_near_a_fault": 0.22, "k_in_the_plane": [0.0, 0.0]}}, "TASK": {"perfect_gap_eV": 2.937, "narrowing_eV": -0.006, "last_filled_level": {"shift_eV": 0.005, "share_near_a_fault": 0.34, "k_in_the_plane": [0.0, 0.0]}, "first_empty_level": {"shift_eV": 0.01, "share_near_a_fault": 0.2, "k_in_the_plane": [0.0, 0.0]}}, "agreement_on_the_narrowing": "Every method is within 0.01 of zero."}, "rise_in_an_electron's_potential_energy_across_the_fault_towards_the_cation_face_eV": {"r2SCAN": 0.012, "HSE06": 0.018, "PBEsol": 0.008, "LDA": 0.001}, "at_the_fault_r2SCAN": {"energy_for_each_cell_of_the_plane_meV": 16.1, "area_of_that_cell_ang2": 13.9, "on_the_coarser_mesh_mJ_per_m2": 18.4, "expansion_along_the_normal_ang": 0.024, "before_relaxing_mJ_per_m2": 19.0, "layers_by_cubic_or_hexagonal_stacking": "ccccccchchcccccc", "nearest_inequivalent_atoms": [{"element": "Se", "height_ang": -5.33, "stacking": "cubic", "neighbours_ang": "4 Zn at 2.455", "bader_charge_e": -0.84}, {"element": "Zn", "height_ang": -4.51, "stacking": "hexagonal", "neighbours_ang": "4 Se at 2.457", "bader_charge_e": 0.84}, {"element": "Se", "height_ang": -2.05, "stacking": "hexagonal", "neighbours_ang": "3 Zn at 2.454, 1 Zn at 2.459", "bader_charge_e": -0.84}, {"element": "Zn", "height_ang": -1.23, "stacking": "cubic", "neighbours_ang": "4 Se at 2.454", "bader_charge_e": 0.84}, {"element": "Se", "height_ang": 1.22, "stacking": "cubic", "neighbours_ang": "4 Zn at 2.454", "bader_charge_e": -0.84}, {"element": "Zn", "height_ang": 2.05, "stacking": "hexagonal", "neighbours_ang": "4 Se at 2.456", "bader_charge_e": 0.84}, {"element": "Se", "height_ang": 4.51, "stacking": "hexagonal", "neighbours_ang": "3 Zn at 2.454, 1 Zn at 2.459", "bader_charge_e": -0.84}, {"element": "Zn", "height_ang": 5.33, "stacking": "cubic", "neighbours_ang": "4 Se at 2.454", "bader_charge_e": 0.84}]}, "perfect_crystal_r2SCAN": {"space_group": "F-43m (216)", "unstrained_cell_to_which_the_indices_refer": {"a_ang": 5.667, "b_ang": 5.667, "c_ang": 5.667, "alpha": 90.0, "beta": 90.0, "gamma": 90.0}, "bulk_modulus_at_fixed_shape_and_sites_GPa": 65, "unstrained_gap_eV": 1.88, "atoms": [{"element": "Se", "neighbours_ang": "4 Zn at 2.454", "bader_charge_e": -0.84}, {"element": "Zn", "neighbours_ang": "4 Se at 2.454", "bader_charge_e": 0.84}]}, "structure_r2SCAN": {"space_group": "P3m1 (156)", "cell_ang": [[4.007, 0.0, 0.0], [2.003, 3.47, 0.0], [0.0, 0.0, 52.37]], "atoms_ang": ["Zn 0.000 0.000 -0.011", "Se 0.000 0.000 2.442", "Zn 4.007 2.313 3.260", "Se 4.007 2.313 5.714", "Zn 2.003 1.157 6.532", "Se 2.003 1.157 8.986", "Zn 0.000 0.000 9.804", "Se 0.000 0.000 12.257", "Zn 4.007 2.313 13.075", "Se 4.007 2.313 15.529", "Zn 2.003 1.157 16.347", "Se 2.003 1.157 18.801", "Zn 0.000 0.000 19.618", "Se 0.000 0.000 22.072", "Zn 4.007 2.313 22.895", "Se 4.007 2.313 25.355", "Zn 0.000 0.000 26.174", "Se 0.000 0.000 28.627", "Zn 2.003 1.157 29.450", "Se 2.003 1.157 31.909", "Zn 0.000 0.000 32.729", "Se 0.000 0.000 35.182", "Zn 4.007 2.313 36.000", "Se 4.007 2.313 38.454", "Zn 2.003 1.157 39.272", "Se 2.003 1.157 41.725", "Zn 0.000 0.000 42.543", "Se 0.000 0.000 44.997", "Zn 4.007 2.313 45.815", "Se 4.007 2.313 48.269", "Zn 2.003 1.157 49.087", "Se 2.003 1.157 51.540"]}, "run_times": ["r²SCAN relaxation of the perfect crystal, in the DFT code (2 atoms): 9 s on 8 vCPUs (AMD EPYC).", "r²SCAN relaxation of a fault, with single points of it and of the perfect crystal, in the DFT code (32 atoms): 413 s on 16 vCPUs (Intel Xeon).", "HSE06 single points on r²SCAN's structures, in the DFT code (32 atoms): 1,495 s on 16 vCPUs (Intel Xeon).", "PBEsol search for the perfect crystal's volume, in the DFT code (2 atoms): 4 s on 8 vCPUs (AMD EPYC).", "PBEsol single points on r²SCAN's structures, in the DFT code (32 atoms): 200 s on 16 vCPUs (Intel Xeon).", "LDA search for the perfect crystal's volume, in the DFT code (2 atoms): 4 s on 8 vCPUs (AMD EPYC).", "LDA single points on r²SCAN's structures, in the DFT code (32 atoms): 89 s on 16 vCPUs (AMD EPYC).", "TASK single points on r²SCAN's structures, in the DFT code (32 atoms): 427 s on 16 vCPUs (Intel Xeon)."]}